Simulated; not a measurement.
{"material": "amorphous W₇₇Cu₂₃", "nominal_atomic_percent": {"Cu": 23.0, "W": 77.0}, "how_its_cells_were_made": "The learned potential PET-MAD-S 1.6 cooled 6 melts of about 100 atoms (starting temperature 2700 to 3000 K) at 21 to 190 K/ps, with its pressure corrected to DFT's, to 45% of their starting temperature, and then to 300 K in a few ps. VASP, in r²SCAN at one k-point, without spin, then relaxed each glass's atoms and volume at 0 K. So fast a quench leaves more disorder than a real glass has, and the composition may really crystallise or unmix.", "cell": "Number 2 of 6. One cell's values scatter about the glass's.", "atoms_in_the_cell": {"Cu": 24, "W": 79}, "structure": {"method": "A learned potential's quench, relaxed in r²SCAN by VASP.", "cubic_cell_side_angstrom": 11.646, "positions_angstrom": {"Cu": [[8.43, 10.01, 6.87], [3.21, 10.04, 7.64], [8.67, 5.23, 8.35], [3.24, 3.58, 11.43], [11.64, 5.66, 11.24], [10.31, 2.58, 0.7], [4.14, 3.7, 7.37], [7.18, 4.09, 10.07], [5.57, 1.78, 6.97], [1.37, 8.45, 6.83], [7.99, 5.71, 6.13], [8.22, 7.4, 2.47], [3.25, 5.44, 1.57], [4.04, 5.41, 5.74], [6.46, 1.14, 4.76], [11.41, 0.72, 10.66], [10.75, 6.72, 6.91], [5.89, 5.68, 7.31], [6.8, 3.62, 7.87], [8.38, 3.72, 1.66], [9.54, 6.01, 4.41], [8.8, 7.73, 7.62], [9.76, 2.4, 9.85], [0.29, 3.27, 10.63]], "W": [[10.68, 1.24, 5.65], [1.89, 10.74, 11.57], [6.37, 3.8, 5.38], [9.79, 7.05, 9.89], [3.07, 1.16, 7.7], [10.42, 9.89, 10.89], [7.29, 5.22, 3.29], [7.07, 0.06, 1.56], [4.82, 9.85, 0.58], [4.71, 4.6, 3.38], [4.03, 8.27, 6.04], [5.49, 7.01, 2.07], [7.34, 2.19, 0.01], [3.09, 6.86, 3.82], [1.92, 1.1, 4.34], [4.92, 7.09, 11.19], [2.21, 4.08, 8.95], [0.38, 6.8, 4.69], [1.0, 3.95, 1.34], [9.35, 10.17, 1.77], [8.67, 10.95, 4.29], [4.79, 4.9, 9.73], [8.13, 9.77, 9.32], [7.52, 8.89, 0.05], [0.65, 8.15, 11.05], [2.44, 6.01, 10.93], [2.91, 8.68, 9.99], [7.04, 6.87, 9.53], [10.03, 0.05, 8.36], [1.82, 4.48, 3.86], [8.32, 8.19, 5.09], [8.95, 0.24, 11.24], [10.7, 9.52, 5.77], [0.87, 6.68, 2.0], [6.37, 11.4, 10.57], [0.34, 1.84, 8.31], [0.56, 0.95, 1.49], [3.9, 11.41, 5.47], [5.79, 11.08, 7.73], [0.93, 6.81, 8.88], [4.92, 0.13, 3.04], [10.08, 7.48, 0.8], [5.58, 4.1, 0.69], [10.91, 9.18, 8.4], [5.0, 2.22, 9.62], [10.41, 8.39, 3.38], [4.1, 2.47, 4.9], [6.21, 2.52, 2.67], [5.93, 7.03, 4.67], [9.24, 1.27, 2.59], [1.17, 10.82, 9.07], [9.45, 4.68, 10.93], [0.36, 9.52, 1.65], [10.41, 5.14, 2.25], [4.26, 9.19, 3.48], [6.26, 10.09, 5.28], [1.66, 5.63, 6.67], [7.56, 6.01, 0.39], [11.0, 4.27, 5.57], [7.61, 1.38, 8.94], [6.77, 9.37, 2.8], [4.59, 1.18, 0.49], [1.58, 9.18, 4.17], [8.13, 0.79, 6.47], [2.21, 1.58, 10.39], [3.08, 2.5, 2.22], [11.37, 11.22, 3.65], [2.88, 8.21, 1.29], [1.01, 11.21, 6.48], [11.51, 2.65, 3.4], [1.51, 2.94, 6.25], [5.4, 9.06, 9.44], [2.54, 11.02, 2.42], [11.2, 4.54, 8.44], [8.74, 3.16, 4.39], [3.86, 11.28, 9.81], [6.39, 8.2, 7.17], [9.33, 2.94, 7.32], [3.75, 6.78, 8.27]]}}, "density": {"method": "The volume that VASP's r²SCAN gave after the learned potential's quench.", "known_error": "Against 31 measured amorphous metals it was 3% high on average, and its root-mean-square error in a change was 9%.", "g_per_cm3": 16.9}, "resistivity": {"method": "Calculated by the Kubo–Greenwood formula, in r²SCAN without spin, by our plane-wave PAW DFT code, at 500 eV on a shifted 3×3×3 mesh. The formula's delta function is broadened to a half-width of 0.1 eV at 1/e of its height. The conductivity is averaged over the axes. The structure is VASP's relaxed one, with no thermal motion, so the temperature enters only by the Fermi function. Spin–orbit coupling, localisation beyond the cell, and a real sample's impurities, voids and surfaces are left out.", "known_error": "It narrowly missed our bar on 93 measured amorphous metals with under 40% of Mn, Fe and Co. It was about 10% low on average, and the root-mean-square error of the logarithm was 26% (32% among films), against 53% for one constant. By a split made afterwards, the 71 that are based on transition metals give 21% against 28%, with 83% of clearly different pairs in the right order, where our bar is 85%. All ten that measure over 300 µΩ cm came out at 0.4 to 0.7 of that. Only one of the 93 held nitrogen, and none was a boride or phosphide of an early transition metal.", "cautions": ["Some of these results are doubtful; see the notes after them."], "at_300_k_microohm_cm": 156.0, "at_other_broadenings_microohm_cm": {"0.05 eV": 163.0, "0.2 eV": 149.0, "0.4 eV": 141.0}, "notes_on_the_results": {"cautions": ["In this cell, the program found no broadening at which the conductivity is level at 300 K.", "Among the checked alloys that were calculated at 100 to 200 µΩ cm, one constant did as well as this method (22%), so a small difference from another such alloy may not be real."]}}, "density_of_states": {"method": "Our sums over the same levels, in r²SCAN without spin, by our plane-wave PAW DFT code, each broadened by exp(−x²/s²) with s = 0.15 eV, and counting both spins.", "known_error": "It wasn't checked against measurements. A measured Sommerfeld coefficient is larger than the bare one, by the electrons' coupling to vibrations and spins.", "at_the_fermi_level_per_ev_and_atom": 0.62}, "run_times": ["r²SCAN ground state and Kubo–Greenwood sums in our DFT code (103 atoms): 352 s on 16 vCPUs (AMD EPYC)."]}